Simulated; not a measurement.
{"material": "amorphous SiO₂/largely crystalline HfO₂ with an oxide layer of 75% La and 25% Ba", "family": "dipole layers between amorphous silica and largely crystalline hafnia", "design": {"dopant": "La", "codopant": "Ba", "share": 25}, "added_cations_1e14_per_cm2": {"Ba": 1.81, "La": 5.44}, "method": "Learned potentials made this structure. NEP89 quenched the two films, and PET-MAD relaxed them, and then, with every mass set to 25 u, melted the middle of the stack at 5000 K, held it at 3200 K for 4.5 ps, cooled it to 1400 K in 9 ps and then to 100 K, and relaxed it. r²SCAN at 500 eV (PAW, Γ point, dipole correction) then relaxed it for up to 12 steps, towards 0.12 eV/Å. Atoms tagged 0 stayed where the potentials put them, and those tagged 2 moved as one body. The undoped stacks' and crystalline oxides' values were calculated beforehand in the DFT code, with the same PAW files. A threshold shift is the vacuum step of a blank, which is the same stack with a layer of HfO₂, less this stack's.", "check_against_measurements": "This method missed its check: for six elements, differences between mean shifts were 0.32 V off, where 0.25 was allowed and predicting no change gives 0.44. That supports a large change's direction, and not its size. The other quantities are unchecked. No measured shift was compared for Ba.", "limits": "There is no silicon channel, gate metal or fixed charge, and the layer was put at the interface by hand. The potentials have no explicit long-range electrostatics. PET-MAD's energies favour large dipoles more than r²SCAN's do, so it probably exaggerates differences between layers. The slab's free faces can set its gap. The melt's height is fixed by an assumed volume for each oxide, which the added thickness mostly repeats.", "note": "This is one small glass. Its step scatters from glass to glass by 0.6 to 1.2 V, depending on the layer, so only the mean of many is a prediction. A state's shares are as the DFT code divides it among the atoms, and another division would give other shares.", "zero_of_the_shifts": "The blank only adds HfO₂ to HfO₂, which should shift nothing, yet its vacuum step lies 0.26 ± 0.05 V from that of the stack with no layer, for an unknown cause. So the zero of these shifts is unsure by about that much, and those from the blank were mostly more negative than the measured ones.", "threshold_shift_of_all_cells_V": {"mean": -0.888, "standard_error": 0.074, "cells": 128, "mean_from_the_stack_with_no_layer": -0.624}, "r2SCAN": {"vacuum_step_hafnia_less_silica_eV": 0.139, "slab_gap_eV": 3.428, "highest_filled_state_shares": {"Si": 0.0, "O": 0.94, "Hf": 0.04, "La": 0.02, "Ba": 0.0}, "lowest_empty_state_shares": {"Si": 0.01, "O": 0.08, "Hf": 0.0, "La": 0.9, "Ba": 0.01}, "threshold_shift_V": -2.444, "largest_force_left_eV_per_angstrom": 0.121, "dopants": {"Ba": {"effective_coordination_number": 4.44, "oxygen_bond_angstrom": 2.705, "share_of_its_oxygens_on_Si": 0.92, "share_of_its_oxygens_on_Hf": 0.08}, "La": {"effective_coordination_number": 5.08, "oxygen_bond_angstrom": 2.412, "share_of_its_oxygens_on_Si": 0.61, "share_of_its_oxygens_on_Hf": 0.57}}, "Si_O_Si_bridges": 38, "oxygens_on_one_Si": 20, "O_O_bonds": 0}, "structure_from_the_learned_potentials": {"cell_angstrom": [10.5, 10.5, 30.0], "elements": "Si O Si Si Si O O Si O O Si O O O O O Si O Si O O O O Si O Si Si O O O O Si O O O Si Si Si O O O Si Si Si Si O Si O O O O O O Si O O Si O O O O O O O O O Si O O Si O O Hf Hf O O O O Hf O Hf O O O O O O O Hf O O O O Hf Hf O O O Hf Hf O O Hf Hf O O O Hf O O O O O O O Hf Hf O Hf O O O O O O O O Hf O Hf O Hf Hf O O Hf O Hf O Hf O Hf Hf O O O La O O La O O La La O O Ba La O La O O Ba", "tags": "0001010000011000011101010110001101000011101101101010110000110100111010112122212111221112112122221221222122112211222122111122111212112112212211111111111111111111111", "positions_angstrom": [[4.517, 4.554, 6.432], [3.075, 4.313, 7.126], [4.161, 9.939, 6.45], [9.355, 10.35, 12.309], [8.043, 7.101, 6.515], [4.192, 0.392, 10.465], [4.951, 3.144, 5.776], [3.866, 0.668, 8.93], [1.1, 3.578, 8.792], [8.564, 9.489, 8.881], [5.426, 1.963, 6.793], [8.341, 0.874, 15.134], [6.356, 5.326, 17.319], [9.339, 2.092, 8.521], [1.422, 2.11, 6.685], [8.844, 5.83, 5.919], [1.598, 0.598, 7.266], [4.761, 7.992, 11.57], [3.395, 3.068, 12.928], [7.332, 8.068, 10.746], [9.036, 8.365, 6.577], [2.919, 4.576, 13.485], [6.899, 2.22, 7.358], [1.721, 0.706, 13.744], [2.257, 0.732, 8.744], [6.05, 7.12, 11.134], [8.813, 8.394, 10.163], [7.51, 6.721, 8.013], [4.508, 1.939, 8.147], [8.569, 0.456, 6.624], [0.518, 4.576, 14.377], [1.573, 5.48, 13.43], [5.689, 4.797, 7.539], [7.569, 3.893, 13.319], [2.621, 10.382, 6.23], [6.006, 6.187, 8.312], [9.541, 4.578, 6.634], [8.461, 1.982, 7.139], [3.191, 7.433, 16.535], [5.732, 6.134, 9.875], [9.784, 9.322, 11.108], [9.264, 9.726, 7.414], [10.467, 4.617, 15.99], [7.518, 5.519, 13.308], [1.624, 3.633, 7.24], [2.745, 10.015, 13.307], [6.318, 10.272, 18.838], [5.227, 0.574, 5.978], [6.303, 6.051, 12.316], [0.638, 4.596, 6.375], [4.531, 2.345, 13.841], [5.017, 7.252, 7.591], [9.652, 6.936, 10.172], [7.982, 9.739, 14.831], [9.304, 4.631, 8.268], [4.519, 5.859, 5.441], [5.155, 7.275, 5.964], [0.322, 10.137, 7.458], [0.24, 0.246, 13.118], [3.897, 3.264, 11.44], [6.736, 7.377, 5.58], [7.229, 6.302, 14.654], [4.384, 8.617, 5.543], [4.37, 9.854, 8.089], [0.904, 5.628, 11.904], [9.724, 4.101, 10.648], [9.911, 5.683, 11.245], [8.979, 3.137, 6.118], [8.984, 8.8, 15.676], [10.008, 3.449, 9.153], [1.067, 4.554, 17.158], [1.531, 0.966, 15.299], [3.685, 3.008, 23.038], [1.854, 6.68, 20.431], [8.928, 1.597, 22.553], [3.687, 1.636, 24.513], [1.938, 4.126, 22.736], [3.571, 2.422, 20.928], [0.186, 3.012, 23.034], [7.313, 2.863, 20.872], [5.47, 2.025, 20.396], [2.202, 4.913, 19.532], [5.433, 1.598, 22.552], [3.683, 6.896, 24.484], [7.096, 10.485, 17.44], [9.013, 5.346, 18.628], [7.125, 0.393, 20.136], [1.94, 9.383, 22.724], [5.566, 7.201, 20.384], [5.313, 3.642, 19.262], [7.185, 4.456, 24.557], [0.215, 8.051, 20.873], [3.682, 4.454, 24.559], [0.188, 8.266, 23.005], [5.433, 5.604, 24.122], [8.934, 4.123, 22.742], [1.647, 7.774, 18.735], [3.691, 9.692, 24.543], [8.938, 0.342, 24.13], [8.562, 1.537, 17.133], [5.433, 4.124, 22.746], [0.187, 4.456, 24.551], [7.188, 8.263, 23.009], [2.243, 0.894, 17.243], [0.184, 6.896, 24.476], [5.431, 6.851, 22.53], [4.31, 6.643, 18.861], [8.883, 6.762, 20.292], [5.442, 9.381, 22.727], [1.938, 6.856, 22.526], [1.424, 2.277, 18.64], [8.895, 5.914, 12.469], [7.182, 1.638, 24.514], [0.19, 9.694, 24.543], [0.187, 1.637, 24.504], [8.962, 1.463, 20.381], [3.689, 8.264, 23.006], [7.182, 6.896, 24.485], [7.202, 4.193, 18.671], [3.582, 2.368, 16.818], [0.063, 5.57, 20.582], [9.556, 3.242, 16.012], [8.929, 6.852, 22.527], [7.192, 9.693, 24.548], [6.978, 5.769, 20.084], [3.739, 10.069, 16.848], [0.132, 0.241, 20.731], [1.937, 5.604, 24.115], [9.168, 8.046, 18.752], [7.183, 3.01, 23.04], [0.181, 2.816, 20.85], [0.193, 9.371, 19.156], [8.935, 5.604, 24.117], [5.037, 0.785, 18.901], [7.291, 8.108, 20.943], [5.44, 0.342, 24.131], [1.941, 1.6, 22.551], [0.276, 4.138, 19.136], [8.938, 9.381, 22.725], [1.941, 0.342, 24.128], [3.618, 7.899, 20.907], [1.813, 1.42, 20.433], [3.52, 8.464, 18.178], [6.94, 2.601, 17.226], [9.003, 2.845, 18.8], [9.817, 6.093, 16.029], [3.752, 4.614, 17.774], [9.371, 0.409, 18.615], [2.335, 10.348, 19.227], [9.469, 2.646, 13.678], [8.375, 9.5, 13.251], [0.833, 9.794, 17.225], [0.854, 7.951, 15.919], [7.84, 7.049, 16.861], [1.978, 2.134, 12.984], [5.657, 8.765, 18.888], [4.716, 7.522, 14.449], [5.316, 1.232, 15.902], [8.682, 1.253, 11.926], [2.935, 9.203, 11.296], [1.865, 6.967, 13.937], [6.398, 9.474, 14.992], [6.109, 2.456, 11.432]]}, "structure_after_r2SCAN": {"cell_angstrom": [10.5, 10.5, 30.0], "elements": "Si O Si Si Si O O Si O O Si O O O O O Si O Si O O O O Si O Si Si O O O O Si O O O Si Si Si O O O Si Si Si Si O Si O O O O O O Si O O Si O O O O O O O O O Si O O Si O O Hf Hf O O O O Hf O Hf O O O O O O O Hf O O O O Hf Hf O O O Hf Hf O O Hf Hf O O O Hf O O O O O O O Hf Hf O Hf O O O O O O O O Hf O Hf O Hf Hf O O Hf O Hf O Hf O Hf Hf O O O La O O La O O La La O O Ba La O La O O Ba", "tags": "0001010000011000011101010110001101000011101101101010110000110100111010112122212111221112112122221221222122112211222122111122111212112112212211111111111111111111111", "positions_angstrom": [[4.517, 4.554, 6.432], [3.075, 4.313, 7.126], [4.161, 9.939, 6.45], [9.753, 10.683, 12.015], [8.043, 7.101, 6.515], [4.185, 0.362, 10.46], [4.951, 3.144, 5.776], [3.866, 0.668, 8.93], [1.1, 3.578, 8.792], [8.564, 9.489, 8.881], [5.426, 1.963, 6.793], [8.626, 1.483, 14.88], [6.524, 6.022, 17.084], [9.339, 2.092, 8.521], [1.422, 2.11, 6.685], [8.844, 5.83, 5.919], [1.598, 0.598, 7.266], [4.878, 8.112, 11.634], [3.662, 3.333, 12.54], [7.411, 8.164, 10.8], [9.036, 8.365, 6.577], [3.21, 4.897, 12.892], [6.899, 2.22, 7.358], [2.006, 1.078, 13.54], [2.257, 0.732, 8.744], [6.109, 7.21, 11.132], [8.864, 8.47, 10.166], [7.51, 6.721, 8.013], [4.508, 1.939, 8.147], [8.569, 0.456, 6.624], [0.985, 5.071, 14.144], [1.919, 5.856, 13.009], [5.689, 4.797, 7.539], [7.746, 4.039, 13.283], [2.621, 10.382, 6.23], [6.006, 6.187, 8.312], [9.541, 4.578, 6.634], [8.461, 1.982, 7.139], [3.235, 8.111, 16.208], [5.743, 6.254, 9.869], [9.932, 9.392, 11.01], [9.264, 9.726, 7.414], [10.809, 5.237, 15.688], [7.682, 5.659, 13.229], [1.624, 3.633, 7.24], [3.085, 10.367, 13.436], [6.477, 10.914, 18.564], [5.227, 0.574, 5.978], [6.445, 6.135, 12.272], [0.638, 4.596, 6.375], [4.653, 2.661, 13.645], [5.017, 7.252, 7.591], [9.67, 7.024, 10.036], [8.171, 10.401, 14.541], [9.304, 4.631, 8.268], [4.519, 5.859, 5.441], [5.155, 7.275, 5.964], [0.322, 10.137, 7.458], [0.694, 0.226, 12.841], [4.357, 3.25, 11.126], [6.736, 7.377, 5.58], [7.518, 6.581, 14.503], [4.384, 8.617, 5.543], [4.37, 9.854, 8.089], [1.059, 5.863, 11.588], [9.796, 4.212, 10.614], [10.013, 5.806, 11.097], [8.979, 3.137, 6.118], [9.155, 9.376, 15.29], [10.008, 3.449, 9.153], [1.283, 5.135, 16.956], [1.528, 1.53, 14.998], [3.782, 3.634, 22.785], [1.938, 7.302, 20.218], [9.026, 2.223, 22.299], [3.785, 2.262, 24.259], [2.035, 4.752, 22.482], [3.682, 3.032, 20.656], [0.284, 3.638, 22.78], [7.422, 3.484, 20.609], [5.583, 2.663, 20.134], [2.316, 5.527, 19.352], [5.531, 2.224, 22.299], [3.78, 7.522, 24.23], [7.283, 11.126, 17.174], [9.148, 5.996, 18.31], [7.28, 1.012, 19.866], [2.038, 10.009, 22.471], [5.667, 7.85, 20.103], [5.428, 4.281, 18.999], [7.283, 5.082, 24.303], [0.302, 8.675, 20.624], [3.78, 5.08, 24.305], [0.286, 8.892, 22.751], [5.531, 6.23, 23.869], [9.031, 4.749, 22.488], [1.769, 8.394, 18.544], [3.789, 10.318, 24.289], [9.036, 0.968, 23.877], [8.735, 2.214, 16.871], [5.531, 4.75, 22.493], [0.285, 5.082, 24.298], [7.286, 8.889, 22.755], [2.326, 1.532, 16.993], [0.282, 7.522, 24.223], [5.528, 7.477, 22.277], [4.431, 7.315, 18.54], [8.971, 7.409, 20.066], [5.54, 10.007, 22.474], [2.035, 7.482, 22.273], [1.524, 2.889, 18.396], [9.106, 5.995, 12.41], [7.28, 2.264, 24.26], [0.287, 10.32, 24.289], [0.285, 2.263, 24.25], [9.089, 2.09, 20.13], [3.787, 8.89, 22.752], [7.28, 7.522, 24.231], [7.314, 4.845, 18.416], [3.625, 2.999, 16.542], [0.138, 6.193, 20.325], [9.813, 3.918, 15.702], [9.027, 7.478, 22.274], [7.29, 10.319, 24.294], [7.099, 6.409, 19.834], [3.845, 10.734, 16.606], [0.244, 0.848, 20.466], [2.034, 6.23, 23.862], [9.249, 8.701, 18.527], [7.28, 3.636, 22.786], [0.293, 3.436, 20.593], [0.299, 9.967, 18.888], [9.033, 6.23, 23.864], [5.234, 1.485, 18.567], [7.384, 8.745, 20.682], [5.538, 0.968, 23.878], [2.039, 2.226, 22.297], [0.39, 4.765, 18.896], [9.035, 10.007, 22.472], [2.038, 0.968, 23.875], [3.723, 8.51, 20.646], [1.924, 2.03, 20.189], [3.574, 9.107, 17.916], [7.107, 3.267, 16.947], [9.121, 3.498, 18.549], [10.283, 6.766, 15.632], [3.81, 5.23, 17.587], [9.568, 1.076, 18.316], [2.48, 10.989, 18.953], [9.834, 3.137, 13.412], [8.491, 10.25, 12.925], [1.025, 10.305, 16.945], [1.126, 8.766, 15.318], [8.243, 7.528, 16.59], [2.215, 2.415, 12.624], [5.737, 9.451, 18.643], [5.12, 8.0, 14.429], [5.446, 1.839, 15.784], [9.442, 1.656, 11.49], [2.909, 9.19, 11.518], [2.285, 7.404, 13.302], [6.572, 10.201, 14.642], [6.298, 1.946, 11.686]]}, "run_times": ["melt and quench of 2 cells with the learned potential PET-MAD, 64 runs (163 atoms): 2,052 to 6,384 s each on 4 vCPUs (AMD EPYC, Intel Xeon).", "r²SCAN relaxation, 128 runs (163 atoms): 150 to 1,364 s each on 16 vCPUs (AMD EPYC, Intel Xeon).", "HSE06 single point, 4 runs (163 atoms): 572 to 714 s each on 16 vCPUs (AMD EPYC)."]}